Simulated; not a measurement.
{"formula": "Cs2CuSbCl6", "space_group": "Fm-3m", "property": "Bader charges", "method": {"name": "r²SCAN+rVV10, with Bader's analysis of the density", "program": "our DFT code", "known_error": "In our tests on over 100 crystals, our DFT code's and VASP's mean charges of an element differed by 0.01 e in the median, and by about 0.3 e at most, in perchlorates, where our DFT code's match a calculation with all the electrons."}, "notes": ["A Bader charge is not an oxidation state: in a salt it's usually smaller, and in an alloy it also counts how the atoms share the space.", "Our own script averages the atoms' charges, and gives any maximum of the density on a bond between two like atoms of a non-metal or metalloid to those atoms.", "The values leave out spin–orbit coupling.", "The remaining notes are on the crystal's structure and ground state.", "r²SCAN binds monovalent Cu in halides too weakly against divalent Cu and the metal, by 0.3 to 0.5 eV for each Cu atom in our tests against measurement. So it makes the real CuCl, CuBr and CuI unstable, and halides with less Cu too stable.", "r²SCAN+rVV10 puts Cu's and Ag's filled d levels too high, so such a compound's gap is typically 1 to 2 eV too narrow, and can close."], "structure": {"cell": {"a": 10.313}, "sites": [["Cs", "8c", 0.25, 0.25, 0.25], ["Cu", "4a", 0, 0, 0], ["Sb", "4b", 0.5, 0.5, 0.5], ["Cl", "24e", 0.2415, 0, 0]], "relaxed_in": "r²SCAN+rVV10", "starting_structure": "a calculated one from the Open Quantum Materials Database"}, "values": {"mean_charges_e": {"Cs": 0.87, "Cu": 0.77, "Sb": 1.59, "Cl": -0.68}, "mean_basin_volumes_Å3": {"Cs": 35.6, "Cu": 11.7, "Sb": 18.8, "Cl": 28.8}}, "ground_state": {"method": "r²SCAN+rVV10", "program": "our DFT code", "energy_above_hull_meV_per_atom": 17, "magnetic_order": "none"}, "run_times": {"this_property": ["Our DFT code, r²SCAN+rVV10 single point with Bader charges (10 atoms, 5×5×5 k-mesh): 20 s on 4 vCPUs (Intel Xeon)."]}}